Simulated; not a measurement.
{"material": "amorphous B₀.₈Si₀.₂O₁.₆ on Si₃Ge", "family": "amorphous insulators on silicon, germanium and other cubic channels", "design": {"channel": "Si3Ge", "host": "B", "guest": "Si", "share": 0.2, "nitrogen": 0}, "what": "one periodic stack of amorphous B₀.₈Si₀.₂O₁.₆ and Si₃Ge(001), with two interfaces", "formula": "B44Ge24O104Si75", "method": "A stack is periodic, with two abrupt interfaces on Si₃Ge(001), and has no native oxide, interlayer, hydrogen or fixed charge. The insulator has just enough extra anions to take the electrons of the faces' cut bonds. The channel is an unstrained, ordered cell of eight atoms, and not a random alloy. The insulator was melted and quenched between the faces by the learned potential PET-MAD, with every mass set to 25 u, under restraints that keep the channel whole, its back bonds free of anions, the anions apart and the film unpolarised. Then r²SCAN relaxed it for up to about eight steps at one k-point, with the channel's inner planes held, and lined up the two sides by the potentials at their atoms. The insulator's edges are medians over 6 cells of the glass alone, which PET-MAD quenched and r²SCAN relaxed. They are from PBE0 with 1/ε∞ of exact exchange, in one snapshot of PET-MAD's zero-point and 300 K vibrations. The channel's edges are HSE06's at r²SCAN's lattice, with the valence edge raised as spin–orbit coupling raises r²SCAN's. The code is our DFT code, but for the channel's lattice and spin–orbit shift and the glass's ε∞, which are VASP's.", "check_against_measurements": {"summary": "This method failed its check, against internal photoemission from one group on 12 channels and photoemission from seven groups on silicon. Between channels, a change in the insulator's conduction edge over the channel's valence edge was 0.68 eV off (root mean square), where 0.5 was allowed and predicting no change gives 0.70. A change of insulator was 0.69 eV off for electrons, against 0.64, and 0.87 for holes, against 0.92. Without silica, both were about twice as far off as predicting no change. Against internal photoemission, the conduction edges of insulators other than silica lay 0.5 eV too low on silicon, on average, and 0.5 eV too high on germanium. Barriers for holes were 0.7 eV too high on average, and Al₂O₃'s and HfO₂'s on silicon 0.9 to 2.3 eV too high. Nine of the alloy channels weren't compared, SiGe among them. The channel's gap, which the barrier for electrons subtracts, is unchecked, as are the density, the permittivity and the bonds.", "properties": {}}, "caveats": ["The potential feels no long-range field, and it sets where the ions near the interface end up, and so the interface's dipole. Melting eight pairs again in r²SCAN moved their mean barriers by up to 0.7 eV, and the standard errors leave that out.", "A stack has a gap if r²SCAN gives it over 0.3 eV at its one k-point. The others are averaged in, and the mean is unsound if they are the majority.", "By our own rule, a cell is partly crystallised if its cations' strongest Bragg peak is over half a perfect crystal's. Glassy ones have 0.15 to 0.4 of it, and some lie between.", "The hybrid's gaps of these glasses can miss those of real films by about 2 eV either way. Silica's is 9.9 eV against a measured 8.9 (Afanas'ev and Stesmans, 2000)."], "this_stack": {"electron_barrier_ev": 4.121, "hole_barrier_ev": 5.347, "r2scan_gap_at_one_k_point_ev": 1.241}, "mean_of_all_stacks": {"electron_barrier_ev": 4.033, "hole_barrier_ev": 5.435, "percent_with_a_gap": 80.0}, "partly_crystallised": false, "strongest_bragg_peak_of_the_cations": 0.144, "mean_atom_of_the_channel_faces": {"bonds_to_insulator_anions": 2.0, "bonds_to_insulator_cations": 0.0, "bonds_along_the_face": 0.0, "share_with_under_four_bonds": 0.0}, "largest_force_left_ev_angstrom": 0.294, "quench_ps": 13.8, "structure_from_learned_potential": {"lattice_angstrom": [[10.99, 0.0, 0.0], [0.0, 10.99, 0.0], [0.0, 0.0, 35.169]], "sites_fractional": [["Si", 0.9949, 0.0415, 0.3917], ["Si", 0.2248, 0.2157, 0.391], ["Si", 0.9927, 0.4729, 0.3862], ["Si", 0.2673, 0.7717, 0.3917], ["Si", 0.4737, 0.9713, 0.3925], ["Si", 0.7852, 0.2781, 0.3884], ["Si", 0.4859, 0.4896, 0.3917], ["Si", 0.7725, 0.7481, 0.3947], ["Ge", 0.1301, 0.3615, 0.3499], ["Si", 0.3759, 0.1184, 0.3537], ["Ge", 0.1112, 0.8782, 0.3568], ["Si", 0.3776, 0.6308, 0.3532], ["Ge", 0.6233, 0.3733, 0.354], ["Si", 0.8741, 0.1372, 0.3467], ["Ge", 0.6272, 0.8657, 0.3563], ["Si", 0.882, 0.6223, 0.352], ["Si", 0.0024, 0.2507, 0.3092], ["Ge", 0.2453, 0.9975, 0.3139], ["Si", 0.0003, 0.7506, 0.3134], ["Ge", 0.2529, 0.5023, 0.3134], ["Si", 0.4988, 0.2461, 0.3142], ["Ge", 0.7464, 0.9979, 0.3135], ["Si", 0.5028, 0.7489, 0.3133], ["Ge", 0.7488, 0.5012, 0.3131], ["Si", 0.1236, 0.1264, 0.2734], ["Si", 0.3764, 0.3736, 0.2734], ["Si", 0.1236, 0.6264, 0.2734], ["Si", 0.3764, 0.8736, 0.2734], ["Si", 0.6236, 0.1264, 0.2734], ["Si", 0.8764, 0.3736, 0.2734], ["Si", 0.6236, 0.6264, 0.2734], ["Si", 0.8764, 0.8736, 0.2734], ["Si", 0.9986, 0.0014, 0.2352], ["Si", 0.2514, 0.2486, 0.2352], ["Si", 0.9986, 0.5014, 0.2352], ["Si", 0.2514, 0.7486, 0.2352], ["Si", 0.4986, 0.0014, 0.2352], ["Si", 0.7514, 0.2486, 0.2352], ["Si", 0.4986, 0.5014, 0.2352], ["Si", 0.7514, 0.7486, 0.2352], ["Ge", 0.1236, 0.3736, 0.1962], ["Si", 0.3764, 0.1264, 0.1962], ["Ge", 0.1236, 0.8736, 0.1962], ["Si", 0.3764, 0.6264, 0.1962], ["Ge", 0.6236, 0.3736, 0.1962], ["Si", 0.8764, 0.1264, 0.1962], ["Ge", 0.6236, 0.8736, 0.1962], ["Si", 0.8764, 0.6264, 0.1962], ["Si", 0.9986, 0.2486, 0.1562], ["Ge", 0.2514, 0.0014, 0.1562], ["Si", 0.9986, 0.7486, 0.1562], ["Ge", 0.2514, 0.5014, 0.1562], ["Si", 0.4986, 0.2486, 0.1562], ["Ge", 0.7514, 0.0014, 0.1562], ["Si", 0.4986, 0.7486, 0.1562], ["Ge", 0.7514, 0.5014, 0.1562], ["Si", 0.1236, 0.1264, 0.1172], ["Si", 0.3764, 0.3736, 0.1172], ["Si", 0.1236, 0.6264, 0.1172], ["Si", 0.3764, 0.8736, 0.1172], ["Si", 0.6236, 0.1264, 0.1172], ["Si", 0.8764, 0.3736, 0.1172], ["Si", 0.6236, 0.6264, 0.1172], ["Si", 0.8764, 0.8736, 0.1172], ["Si", 0.0006, 0.9978, 0.0803], ["Si", 0.2522, 0.2478, 0.0803], ["Si", 0.9995, 0.5016, 0.079], ["Si", 0.2518, 0.7491, 0.0783], ["Si", 0.4983, 0.0008, 0.077], ["Si", 0.7515, 0.2467, 0.0786], ["Si", 0.5041, 0.4981, 0.0807], ["Si", 0.7482, 0.7504, 0.0787], ["Ge", 0.1199, 0.3656, 0.0422], ["Si", 0.3762, 0.1333, 0.0394], ["Ge", 0.1161, 0.8675, 0.0399], ["Si", 0.3865, 0.6254, 0.0429], ["Ge", 0.6206, 0.3682, 0.0403], ["Si", 0.8797, 0.1215, 0.0417], ["Ge", 0.614, 0.8636, 0.0372], ["Si", 0.8801, 0.6311, 0.0409], ["Si", 0.0165, 0.2251, 0.0022], ["Ge", 0.2246, 0.0205, 0.0051], ["Si", 0.9738, 0.7693, 0.9983], ["Ge", 0.2689, 0.4842, 0.0087], ["Si", 0.4726, 0.2795, 0.9993], ["Ge", 0.7678, 0.9783, 0.0038], ["Si", 0.5214, 0.7068, 0.9974], ["Ge", 0.7449, 0.509, 0.0042], ["O", 0.1191, 0.1164, 0.3997], ["O", 0.8462, 0.1768, 0.6413], ["O", 0.1477, 0.4577, 0.5064], ["O", 0.4364, 0.0011, 0.8554], ["Si", 0.2941, 0.4637, 0.5102], ["B", 0.6642, 0.5664, 0.4435], ["O", 0.4028, 0.4882, 0.7403], ["O", 0.6043, 0.7869, 0.9116], ["O", 0.0391, 0.6179, 0.5502], ["O", 0.9659, 0.0341, 0.6078], ["O", 0.7455, 0.2009, 0.426], ["O", 0.2559, 0.2566, 0.4348], ["Si", 0.15, 0.7316, 0.7603], ["Si", 0.7871, 0.3125, 0.6396], ["O", 0.5244, 0.9335, 0.7883], ["O", 0.8858, 0.3807, 0.402], ["B", 0.6555, 0.8899, 0.6135], ["O", 0.9462, 0.3002, 0.9696], ["O", 0.4822, 0.4022, 0.6037], ["O", 0.8707, 0.7803, 0.782], ["O", 0.9947, 0.6919, 0.4473], ["O", 0.4235, 0.7519, 0.6433], ["B", 0.4944, 0.521, 0.717], ["O", 0.1161, 0.1295, 0.986], ["B", 0.7026, 0.7252, 0.5167], ["O", 0.1969, 0.8663, 0.7464], ["O", 0.5006, 0.594, 0.9045], ["O", 0.5797, 0.7208, 0.5114], ["O", 0.7467, 0.2872, 0.8575], ["B", 0.8513, 0.9459, 0.8618], ["O", 0.4663, 0.8558, 0.7278], ["O", 0.1907, 0.5842, 0.9779], ["O", 0.5376, 0.3047, 0.5535], ["O", 0.4322, 0.953, 0.6693], ["O", 0.3575, 0.3966, 0.4747], ["B", 0.3116, 0.7194, 0.5179], ["B", 0.6938, 0.4517, 0.6962], ["O", 0.7439, 0.6551, 0.8839], ["O", 0.6349, 0.6169, 0.9883], ["O", 0.9577, 0.4153, 0.9136], ["O", 0.9495, 0.9001, 0.8428], ["O", 0.5992, 0.4425, 0.8678], ["B", 0.8815, 0.8638, 0.517], ["B", 0.2884, 0.5169, 0.752], ["B", 0.4262, 0.9548, 0.7079], ["O", 0.4587, 0.7262, 0.9562], ["O", 0.2074, 0.4239, 0.7563], ["B", 0.2322, 0.3017, 0.7592], ["B", 0.7136, 0.4062, 0.8578], ["O", 0.2038, 0.7057, 0.4289], ["O", 0.0522, 0.6879, 0.7282], ["O", 0.7652, 0.5497, 0.6872], ["O", 0.8461, 0.7449, 0.6828], ["Si", 0.884, 0.9249, 0.5917], ["O", 0.4822, 0.0062, 0.9476], ["O", 0.4901, 0.6098, 0.6893], ["O", 0.3338, 0.4028, 0.5504], ["O", 0.8644, 0.8364, 0.4198], ["O", 0.2275, 0.2535, 0.7954], ["B", 0.5827, 0.3357, 0.5897], ["B", 0.2688, 0.1096, 0.7207], ["O", 0.8116, 0.4678, 0.9597], ["O", 0.7274, 0.4978, 0.4687], ["B", 0.7965, 0.096, 0.4399], ["O", 0.0469, 0.2267, 0.6196], ["Si", 0.1725, 0.5896, 0.6363], ["O", 0.7151, 0.0521, 0.9625], ["O", 0.6958, 0.8058, 0.64], ["O", 0.6903, 0.3104, 0.6047], ["B", 0.4035, 0.6504, 0.6648], ["B", 0.5067, 0.8182, 0.5012], ["O", 0.9032, 0.8108, 0.6208], ["B", 0.7812, 0.6606, 0.7033], ["O", 0.2847, 0.9451, 0.9653], ["O", 0.0687, 0.651, 0.6621], ["O", 0.7192, 0.3435, 0.6788], ["O", 0.5212, 0.6256, 0.8386], ["O", 0.7111, 0.6737, 0.4301], ["O", 0.5403, 0.0321, 0.4291], ["O", 0.5998, 0.4563, 0.7212], ["O", 0.9444, 0.8621, 0.4835], ["O", 0.3849, 0.8131, 0.5066], ["O", 0.1125, 0.5678, 0.9156], ["O", 0.3731, 0.3801, 0.9855], ["Si", 0.7122, 0.1468, 0.8626], ["O", 0.534, 0.9107, 0.6127], ["B", 0.3324, 0.3522, 0.4399], ["B", 0.494, 0.8384, 0.7652], ["B", 0.1437, 0.6767, 0.5615], ["O", 0.546, 0.2262, 0.9632], ["O", 0.2059, 0.7473, 0.5359], ["B", 0.9336, 0.8001, 0.4506], ["O", 0.134, 0.451, 0.6272], ["O", 0.8043, 0.4856, 0.8478], ["O", 0.3178, 0.4612, 0.842], ["O", 0.3085, 0.0461, 0.9077], ["O", 0.1005, 0.4317, 0.8642], ["B", 0.464, 0.868, 0.6427], ["Si", 0.0253, 0.3696, 0.6105], ["O", 0.7704, 0.6217, 0.5223], ["O", 0.0166, 0.3833, 0.5648], ["O", 0.9247, 0.6599, 0.8458], ["O", 0.6243, 0.1328, 0.8993], ["B", 0.3606, 0.9981, 0.9392], ["O", 0.2513, 0.2303, 0.7284], ["B", 0.2121, 0.4476, 0.8517], ["O", 0.0944, 0.7498, 0.8025], ["O", 0.737, 0.9507, 0.591], ["B", 0.8218, 0.6031, 0.8579], ["O", 0.8378, 0.0689, 0.8655], ["O", 0.2587, 0.6345, 0.7606], ["Si", 0.5048, 0.0459, 0.8164], ["O", 0.3706, 0.8701, 0.4062], ["O", 0.5541, 0.5297, 0.4306], ["B", 0.0673, 0.7307, 0.6916], ["O", 0.1908, 0.665, 0.5969], ["O", 0.895, 0.4073, 0.6291], ["Si", 0.026, 0.4831, 0.5316], ["B", 0.5218, 0.7, 0.9228], ["B", 0.9046, 0.3959, 0.9481], ["O", 0.9087, 0.4693, 0.5039], ["O", 0.7621, 0.8741, 0.8773], ["B", 0.055, 0.4733, 0.8984], ["B", 0.4388, 0.3722, 0.5673], ["B", 0.8168, 0.7845, 0.6473], ["O", 0.7273, 0.025, 0.4634], ["O", 0.3805, 0.0567, 0.7252], ["B", 0.5437, 0.5543, 0.8695], ["O", 0.9372, 0.9009, 0.5493], ["O", 0.298, 0.5863, 0.6604], ["O", 0.2802, 0.1531, 0.8515], ["O", 0.3437, 0.602, 0.51], ["O", 0.555, 0.9211, 0.4862], ["B", 0.8024, 0.5296, 0.4983], ["O", 0.419, 0.1529, 0.7992], ["O", 0.6383, 0.0971, 0.8261], ["B", 0.3437, 0.0671, 0.8712], ["O", 0.7352, 0.684, 0.7386], ["O", 0.6948, 0.6856, 0.8045], ["O", 0.0247, 0.7056, 0.9595], ["B", 0.7071, 0.7719, 0.8902], ["O", 0.0867, 0.5255, 0.4189], ["B", 0.0964, 0.6423, 0.4319], ["B", 0.1556, 0.9198, 0.7133], ["B", 0.6071, 0.9932, 0.4601], ["Si", 0.5932, 0.1017, 0.9424], ["Si", 0.9598, 0.7735, 0.819], ["B", 0.1099, 0.6182, 0.9511], ["B", 0.7673, 0.7178, 0.774], ["B", 0.9534, 0.1454, 0.6235], ["O", 0.9131, 0.0624, 0.4305], ["O", 0.4985, 0.7229, 0.779], ["O", 0.0993, 0.8514, 0.6859], ["O", 0.8763, 0.8713, 0.9846], ["O", 0.173, 0.0413, 0.7075], ["O", 0.3799, 0.3974, 0.4066], ["B", 0.5701, 0.6755, 0.8071], ["O", 0.7609, 0.833, 0.5177], ["B", 0.31, 0.1873, 0.8149]]}, "structure_after_r2scan": {"lattice_angstrom": [[10.99, 0.0, 0.0], [0.0, 10.99, 0.0], [0.0, 0.0, 35.169]], "sites_fractional": [["Si", 0.9974, 0.0398, 0.3888], ["Si", 0.2208, 0.2163, 0.3909], ["Si", 0.9804, 0.4835, 0.3869], ["Si", 0.2706, 0.7681, 0.3886], ["Si", 0.4715, 0.972, 0.391], ["Si", 0.7849, 0.2775, 0.3872], ["Si", 0.48, 0.4913, 0.389], ["Si", 0.7705, 0.7492, 0.3939], ["Ge", 0.1277, 0.3708, 0.3527], ["Si", 0.3722, 0.1202, 0.3537], ["Ge", 0.109, 0.8751, 0.3567], ["Si", 0.3815, 0.6348, 0.3501], ["Ge", 0.6195, 0.3704, 0.3539], ["Si", 0.8784, 0.1413, 0.3453], ["Ge", 0.6315, 0.8745, 0.356], ["Si", 0.873, 0.6235, 0.3501], ["Si", 0.0072, 0.257, 0.3092], ["Ge", 0.2441, 0.9968, 0.3137], ["Si", 0.9983, 0.7493, 0.3128], ["Ge", 0.253, 0.5026, 0.3128], ["Si", 0.4963, 0.2446, 0.3135], ["Ge", 0.7499, 0.0023, 0.3124], ["Si", 0.5084, 0.7539, 0.3122], ["Ge", 0.7451, 0.4974, 0.3122], ["Si", 0.1236, 0.1264, 0.2734], ["Si", 0.3764, 0.3736, 0.2734], ["Si", 0.1236, 0.6264, 0.2734], ["Si", 0.3764, 0.8736, 0.2734], ["Si", 0.6236, 0.1264, 0.2734], ["Si", 0.8764, 0.3736, 0.2734], ["Si", 0.6236, 0.6264, 0.2734], ["Si", 0.8764, 0.8736, 0.2734], ["Si", 0.9986, 0.0014, 0.2352], ["Si", 0.2514, 0.2486, 0.2352], ["Si", 0.9986, 0.5014, 0.2352], ["Si", 0.2514, 0.7486, 0.2352], ["Si", 0.4986, 0.0014, 0.2352], ["Si", 0.7514, 0.2486, 0.2352], ["Si", 0.4986, 0.5014, 0.2352], ["Si", 0.7514, 0.7486, 0.2352], ["Ge", 0.1236, 0.3736, 0.1962], ["Si", 0.3764, 0.1264, 0.1962], ["Ge", 0.1236, 0.8736, 0.1962], ["Si", 0.3764, 0.6264, 0.1962], ["Ge", 0.6236, 0.3736, 0.1962], ["Si", 0.8764, 0.1264, 0.1962], ["Ge", 0.6236, 0.8736, 0.1962], ["Si", 0.8764, 0.6264, 0.1962], ["Si", 0.9986, 0.2486, 0.1562], ["Ge", 0.2514, 0.0014, 0.1562], ["Si", 0.9986, 0.7486, 0.1562], ["Ge", 0.2514, 0.5014, 0.1562], ["Si", 0.4986, 0.2486, 0.1562], ["Ge", 0.7514, 0.0014, 0.1562], ["Si", 0.4986, 0.7486, 0.1562], ["Ge", 0.7514, 0.5014, 0.1562], ["Si", 0.1236, 0.1264, 0.1172], ["Si", 0.3764, 0.3736, 0.1172], ["Si", 0.1236, 0.6264, 0.1172], ["Si", 0.3764, 0.8736, 0.1172], ["Si", 0.6236, 0.1264, 0.1172], ["Si", 0.8764, 0.3736, 0.1172], ["Si", 0.6236, 0.6264, 0.1172], ["Si", 0.8764, 0.8736, 0.1172], ["Si", 0.9994, 0.9992, 0.0809], ["Si", 0.2508, 0.2497, 0.0798], ["Si", 0.9991, 0.5023, 0.079], ["Si", 0.2513, 0.7503, 0.0778], ["Si", 0.4985, 0.001, 0.0771], ["Si", 0.7501, 0.2478, 0.0787], ["Si", 0.4992, 0.5031, 0.0794], ["Si", 0.7481, 0.7507, 0.0791], ["Ge", 0.1193, 0.3697, 0.0411], ["Si", 0.3761, 0.1336, 0.0392], ["Ge", 0.1194, 0.8759, 0.0403], ["Si", 0.3797, 0.6284, 0.0388], ["Ge", 0.6234, 0.3752, 0.0406], ["Si", 0.8761, 0.1192, 0.0422], ["Ge", 0.6178, 0.8667, 0.0372], ["Si", 0.8793, 0.6324, 0.0411], ["Si", 0.0106, 0.2255, 0.0043], ["Ge", 0.2233, 0.0284, 0.0031], ["Si", 0.9789, 0.7724, 0.0012], ["Ge", 0.2649, 0.482, 0.0035], ["Si", 0.4767, 0.2813, 0.0017], ["Ge", 0.7709, 0.9767, 0.0015], ["Si", 0.5251, 0.715, 0.9973], ["Ge", 0.744, 0.5156, 0.0027], ["O", 0.1185, 0.1147, 0.401], ["O", 0.8265, 0.2258, 0.6328], ["O", 0.1302, 0.4876, 0.5023], ["O", 0.4344, 0.0483, 0.8504], ["Si", 0.2762, 0.4925, 0.5056], ["B", 0.6482, 0.5771, 0.4403], ["O", 0.3882, 0.531, 0.7393], ["O", 0.5977, 0.8367, 0.9078], ["O", 0.0209, 0.645, 0.5479], ["O", 0.9544, 0.0781, 0.6049], ["O", 0.7519, 0.1955, 0.4246], ["O", 0.2522, 0.2643, 0.4344], ["Si", 0.1421, 0.7795, 0.7568], ["Si", 0.7724, 0.3629, 0.6297], ["O", 0.5358, 0.0087, 0.7832], ["O", 0.878, 0.3853, 0.4016], ["B", 0.6372, 0.9522, 0.6161], ["O", 0.9197, 0.2963, 0.9755], ["O", 0.4661, 0.3993, 0.5974], ["O", 0.8611, 0.8132, 0.7781], ["O", 0.0446, 0.7402, 0.4578], ["O", 0.4078, 0.8027, 0.6414], ["B", 0.4718, 0.5636, 0.7132], ["O", 0.1117, 0.1369, 0.9854], ["B", 0.672, 0.7227, 0.5232], ["O", 0.1902, 0.9091, 0.7393], ["O", 0.5026, 0.6413, 0.9012], ["O", 0.5553, 0.7286, 0.5105], ["O", 0.7411, 0.3424, 0.8667], ["B", 0.8375, 0.0003, 0.8554], ["O", 0.4629, 0.9237, 0.7256], ["O", 0.1942, 0.53, 0.9602], ["O", 0.5383, 0.3881, 0.5404], ["O", 0.3963, 0.0029, 0.6673], ["O", 0.3372, 0.4288, 0.4695], ["B", 0.2919, 0.7485, 0.5156], ["B", 0.6664, 0.4964, 0.6866], ["O", 0.7552, 0.7158, 0.8858], ["O", 0.6328, 0.6211, 0.9857], ["O", 0.9608, 0.3849, 0.9166], ["O", 0.9334, 0.9531, 0.8356], ["O", 0.6032, 0.5063, 0.8594], ["B", 0.8429, 0.862, 0.5246], ["B", 0.2747, 0.5619, 0.7516], ["B", 0.4036, 0.0125, 0.7058], ["O", 0.4716, 0.7593, 0.9565], ["O", 0.192, 0.4712, 0.7567], ["B", 0.2088, 0.3472, 0.7589], ["B", 0.7186, 0.4625, 0.8618], ["O", 0.2156, 0.6812, 0.4226], ["O", 0.0427, 0.7302, 0.7261], ["O", 0.736, 0.5979, 0.6803], ["O", 0.8229, 0.7909, 0.6852], ["Si", 0.864, 0.9703, 0.592], ["O", 0.4704, 0.033, 0.9428], ["O", 0.4637, 0.6602, 0.6883], ["O", 0.3164, 0.4272, 0.5453], ["O", 0.8766, 0.8055, 0.4213], ["O", 0.2073, 0.2959, 0.7945], ["B", 0.5779, 0.3828, 0.5784], ["B", 0.2376, 0.1585, 0.7182], ["O", 0.8129, 0.475, 0.9577], ["O", 0.724, 0.5184, 0.4644], ["B", 0.7967, 0.0859, 0.4366], ["O", 0.0362, 0.2691, 0.6209], ["Si", 0.1478, 0.6384, 0.6345], ["O", 0.7094, 0.0397, 0.9591], ["O", 0.6759, 0.8794, 0.646], ["O", 0.6905, 0.3687, 0.5913], ["B", 0.3804, 0.704, 0.6633], ["B", 0.4925, 0.8339, 0.5012], ["O", 0.8787, 0.8612, 0.6232], ["B", 0.7602, 0.6974, 0.702], ["O", 0.2752, 0.9636, 0.9602], ["O", 0.0402, 0.6934, 0.6601], ["O", 0.692, 0.3933, 0.6666], ["O", 0.5005, 0.6838, 0.8356], ["O", 0.6771, 0.6866, 0.4241], ["O", 0.5329, 0.032, 0.4287], ["O", 0.5724, 0.4916, 0.7114], ["O", 0.882, 0.8346, 0.489], ["O", 0.3702, 0.8401, 0.506], ["O", 0.0488, 0.5825, 0.9148], ["O", 0.3759, 0.376, 0.9853], ["Si", 0.7049, 0.202, 0.8639], ["O", 0.5153, 0.9669, 0.613], ["B", 0.3201, 0.3671, 0.4368], ["B", 0.4951, 0.9112, 0.7629], ["B", 0.1207, 0.7125, 0.5586], ["O", 0.5621, 0.2309, 0.9678], ["O", 0.1853, 0.7781, 0.5326], ["B", 0.9322, 0.7936, 0.4564], ["O", 0.1228, 0.4969, 0.625], ["O", 0.8199, 0.5349, 0.8572], ["O", 0.3024, 0.5006, 0.8432], ["O", 0.2968, 0.0624, 0.9022], ["O", 0.0967, 0.4336, 0.8677], ["B", 0.4408, 0.9211, 0.6415], ["Si", 0.018, 0.4102, 0.6087], ["O", 0.7355, 0.616, 0.5248], ["O", 0.0153, 0.4106, 0.5627], ["O", 0.927, 0.7117, 0.8434], ["O", 0.6273, 0.1617, 0.9005], ["B", 0.3499, 0.0194, 0.9345], ["O", 0.2134, 0.2772, 0.7271], ["B", 0.2023, 0.4699, 0.8548], ["O", 0.0869, 0.809, 0.7982], ["O", 0.7194, 0.0069, 0.5925], ["B", 0.833, 0.6571, 0.8617], ["O", 0.8292, 0.123, 0.8595], ["O", 0.2488, 0.6809, 0.7593], ["Si", 0.5009, 0.1112, 0.8138], ["O", 0.3698, 0.869, 0.4044], ["O", 0.5429, 0.5239, 0.4296], ["B", 0.0448, 0.7741, 0.6895], ["O", 0.1612, 0.7139, 0.5951], ["O", 0.8857, 0.455, 0.6241], ["Si", 0.0127, 0.5099, 0.5292], ["B", 0.5252, 0.7441, 0.9212], ["B", 0.8965, 0.3876, 0.95], ["O", 0.8936, 0.4895, 0.5033], ["O", 0.7449, 0.9304, 0.87], ["B", 0.0335, 0.4681, 0.9], ["B", 0.4273, 0.406, 0.5595], ["B", 0.794, 0.8424, 0.6509], ["O", 0.7249, 0.0173, 0.4601], ["O", 0.3514, 0.1113, 0.7231], ["B", 0.5373, 0.6099, 0.8649], ["O", 0.9085, 0.9309, 0.5496], ["O", 0.2725, 0.6446, 0.6587], ["O", 0.262, 0.1812, 0.8481], ["O", 0.3228, 0.6309, 0.5077], ["O", 0.553, 0.9319, 0.4879], ["B", 0.7828, 0.5409, 0.4977], ["O", 0.404, 0.2094, 0.7973], ["O", 0.6241, 0.1784, 0.8262], ["B", 0.3325, 0.0974, 0.867], ["O", 0.7241, 0.7002, 0.739], ["O", 0.6812, 0.7338, 0.8036], ["O", 0.0624, 0.7023, 0.9702], ["B", 0.7029, 0.8284, 0.8874], ["O", 0.0386, 0.5545, 0.4235], ["B", 0.0981, 0.6582, 0.434], ["B", 0.1351, 0.9643, 0.7084], ["B", 0.6028, 0.9948, 0.459], ["Si", 0.5939, 0.1121, 0.9419], ["Si", 0.9511, 0.8231, 0.8148], ["B", 0.1026, 0.6058, 0.9492], ["B", 0.7561, 0.7512, 0.7728], ["B", 0.9397, 0.1902, 0.6201], ["O", 0.9099, 0.0425, 0.427], ["O", 0.4912, 0.7981, 0.7786], ["O", 0.0703, 0.8958, 0.683], ["O", 0.8809, 0.8678, 0.9831], ["O", 0.1461, 0.0869, 0.7035], ["O", 0.3678, 0.4043, 0.4026], ["B", 0.5561, 0.7371, 0.8057], ["O", 0.7302, 0.8238, 0.5362], ["B", 0.2918, 0.2292, 0.8132]]}, "definitions": "The barrier for holes is the channel's valence edge less the insulator's, and that for electrons is the insulator's conduction edge less the channel's. By our own rule, the glass's valence edge passes over one filled level for every 20 anions, which in oxides usually puts it 0.2 to 0.7 eV under the highest, and with nitrogen can put it further. Its conduction edge passes over up to as many empty levels that are spread over fewer than ten atoms.", "run_times": ["r²SCAN and HSE06 on the channel's crystal in our DFT code (8 atoms): 120 s on 16 vCPUs (Intel Xeon).", "melt, quench and vibrations of the glass with PET-MAD, 6 runs (130 atoms): 3,027 to 3,882 s each on 4 vCPUs (AMD EPYC).", "r²SCAN relaxation of the glass in our DFT code, 6 runs (130 atoms): 197 to 810 s each on 16 vCPUs (AMD EPYC, Intel Xeon).", "levels of the glass in our DFT code, once with HSE06 and twice with dielectric-dependent PBE0, 6 runs (130 atoms): 247 to 446 s each on 16 vCPUs (AMD EPYC).", "melt and quench of the insulator on the channel with PET-MAD, 10 runs (247 atoms): 653 to 1,836 s each on 16 vCPUs (AMD EPYC, Intel Xeon).", "r²SCAN relaxation of the stack in our DFT code, 10 runs (247 atoms): 145 to 438 s each on 16 vCPUs (AMD EPYC, Intel Xeon)."]}